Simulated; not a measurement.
{"formula": "Ni2MnGeO6", "space_group": "R3", "property": "phonon spectrum", "method": {"name": "harmonic phonons by finite displacements in r²SCAN+U", "program": "The DFT code for the forces and phonopy 4.13 for the interpolation, with our own scripts for the force constants and sums", "known_error": "In our tests of r²SCAN on magnetic insulators, mostly with a U, the highest optical frequency at Γ, without any longitudinal shift, was typically 1% from the measured one and at worst 35% (17 crystals), and the entropy, which lacks the spins' part, up to 22% too low (4)."}, "notes": ["The force constants are from frozen waves at 4 distinct wavevectors, on a superlattice that is at least 9 Å across.", "The LO–TO splitting is from Born charges and ε∞ found by perturbation theory with PBEsol+U, on the crystal as relaxed in PBEsol+U, with a U of 3.9 eV on Mn and 6.2 eV on Ni, so the longitudinal modes and the highest frequency are less sure than the rest.", "The optical frequencies at Γ are without the shift of the longitudinal modes.", "On a superlattice under 10 Å across the displacements may be off by 5% or more, since it has few of the long waves on which they rest.", "The sums over the modes are given whether or not the crystal survives to each temperature, and leave out anharmonicity, thermal expansion and the spins' part.", "The forces are those of its calculated ferrimagnetic order at 0 K.", "An instability between the calculated wavevectors could be missed, as could a weak one to a uniform strain.", "The Debye temperature is that of a Debye spectrum with the same mean frequency, and can lie far from the usual one, which rests on the sound waves.", "The dispersion's lines are in the reciprocal axes of the conventional cell, and run from Γ up to the wave that doubles the primitive cell. A point with * is interpolated, which is least sure for the lowest branches, and can make a real mode imaginary. At ζ = 0 the longitudinal modes have their shift for that direction. On a superlattice under 10 Å across, a low mode with * can be off by half or more, as one was in our test of HfVGe.", "Wavevectors q are in the reciprocal axes of the conventional cell.", "The remaining notes are on the crystal's structure and ground state.", "In our tests on oxides, the gap in r²SCAN with a U missed measured ones by 0.5 eV on average, and was about as often too wide as too narrow.", "r²SCAN+U can choose the wrong magnetic order, or give one to a crystal that really has none."], "caution": "The crystal's structure or ground state is in some doubt; see the notes after the results.", "structure": {"cell": {"a": 4.963, "c": 13.244}, "sites": [["Ni", "3a", 0, 0, 0], ["Ni", "3a", 0, 0, 0.4997], ["Mn", "3a", 0, 0, 0.204], ["Ge", "3a", 0, 0, 0.7065], ["O", "9b", 0.0462, 0.3471, 0.7729], ["O", "9b", 0.0485, 0.6997, 0.2742]], "relaxed_in": "r²SCAN+U (U = 2.4 eV on Ni and 1.7 eV on Mn)", "starting_structure": "a calculated one from the Alexandria database"}, "values": {"has_imaginary_modes": false, "highest_frequency_cm-1": 731, "optical_frequencies_at_gamma_cm-1": [203, 239, 239, 252, 259, 259, 309, 309, 331, 346, 346, 391, 391, 391, 453, 463, 463, 475, 509, 509, 564, 564, 571, 580, 649, 649, 718], "highest_longitudinal_frequency_at_gamma_cm-1": 720, "frequencies_at_zone_boundary_cm-1": {"q = (0, 0, 3/2)": [144, 144, 166, 166, 200, 212, 259, 285, 285, 298, 312, 312, 370, 370, 390, 390, 416, 439, 460, 460, 493, 493, 548, 564, 566, 566, 643, 643, 676, 731], "q = (0, 1/2, 1)": [145, 160, 184, 199, 202, 213, 221, 231, 258, 297, 323, 348, 354, 375, 386, 392, 408, 425, 452, 475, 491, 519, 532, 544, 576, 593, 630, 644, 671, 711], "q = (1/2, 0, 1/2)": [149, 156, 162, 170, 194, 215, 270, 280, 289, 300, 306, 319, 343, 359, 375, 390, 430, 434, 441, 474, 483, 508, 523, 540, 554, 600, 621, 654, 696, 729]}, "dispersion_cm-1": {"(ζ, 0, 0)": {"ζ = 0": [0, 0, 0, 203, 239, 242, 252, 259, 265, 309, 319, 331, 346, 350, 391, 391, 398, 453, 463, 475, 484, 509, 552, 564, 571, 580, 612, 649, 698, 718], "ζ = 3/4*": [125, 136, 182, 195, 205, 210, 239, 261, 276, 308, 315, 327, 353, 376, 380, 392, 416, 427, 456, 482, 489, 511, 532, 548, 567, 585, 619, 651, 684, 725], "ζ = 3/2": [145, 160, 184, 199, 202, 213, 221, 231, 258, 297, 323, 348, 354, 375, 386, 392, 408, 425, 452, 475, 491, 519, 532, 544, 576, 593, 630, 644, 671, 711]}, "(ζ, ζ, 0)": {"ζ = 0": [0, 0, 0, 203, 239, 242, 252, 259, 265, 309, 319, 331, 346, 350, 391, 391, 398, 453, 463, 475, 484, 509, 552, 564, 571, 580, 612, 649, 698, 718], "ζ = 1/3*": [156, 166, 174, 181, 187, 217, 228, 248, 295, 307, 319, 326, 347, 361, 382, 399, 417, 428, 459, 464, 482, 516, 522, 539, 563, 596, 632, 642, 689, 720], "ζ = 1/2": [145, 160, 184, 199, 202, 213, 221, 231, 258, 297, 323, 348, 354, 375, 386, 392, 408, 425, 452, 475, 491, 519, 532, 544, 576, 593, 630, 644, 671, 711]}, "(0, 0, ζ)": {"ζ = 0": [0, 0, 0, 205, 239, 239, 257, 259, 259, 309, 309, 346, 346, 377, 391, 391, 406, 458, 463, 463, 509, 509, 525, 564, 564, 571, 649, 649, 670, 720], "ζ = 3/4*": [83, 85, 140, 203, 205, 216, 250, 269, 276, 306, 324, 339, 348, 366, 391, 396, 408, 452, 457, 467, 501, 501, 535, 560, 569, 571, 638, 654, 673, 726], "ζ = 3/2": [144, 144, 166, 166, 200, 212, 259, 285, 285, 298, 312, 312, 370, 370, 390, 390, 416, 439, 460, 460, 493, 493, 548, 564, 566, 566, 643, 643, 676, 731]}}, "density_of_states": {"bin_width_cm-1": 40, "percent_of_modes": [0, 0, 1, 4, 9, 7, 6, 6, 9, 9, 7, 7, 7, 7, 6, 3, 4, 3, 2]}, "mean_frequency_cm-1": 398, "mean_frequency_by_element_cm-1": {"Ni": 244, "Mn": 332, "Ge": 262, "O": 483}, "debye_temperature_of_the_mean_frequency_K": 764, "widest_gap_cm-1": 16, "branch_groups": [{"branches": 26, "range_cm-1": [0, 601], "kinetic_energy_percent": {"O": 55, "Ni": 23, "Ge": 11, "Mn": 11}}, {"branches": 2, "range_cm-1": [612, 654], "kinetic_energy_percent": {"O": 93}}, {"branches": 1, "range_cm-1": [670, 699], "kinetic_energy_percent": {"O": 93}}, {"branches": 1, "range_cm-1": [711, 731], "kinetic_energy_percent": {"O": 94}}], "zero_point_energy_meV_per_atom": 74.1, "vibrational_free_energy_meV_per_atom": {"50 K": 74, "100 K": 73, "200 K": 68, "298 K": 56, "600 K": -16, "1000 K": -167}, "vibrational_entropy_J_per_K_mol_atoms": {"50 K": 0.4, "100 K": 2.3, "200 K": 8.7, "298 K": 15.1, "600 K": 29.8, "1000 K": 41.8}, "isochoric_heat_capacity_J_per_K_mol_atoms": {"50 K": 1.1, "100 K": 5.3, "200 K": 13.6, "298 K": 18.2, "600 K": 22.9, "1000 K": 24.2}, "isochoric_specific_heat_at_298_K_J_per_g_K": 0.534, "mean_on_site_force_constant_N_per_m": {"Ni": 236, "Mn": 411, "Ge": 358, "O": 238}, "rms_displacement_along_one_axis_at_298_K_Å": {"Ni": 0.059, "Mn": 0.051, "Ge": 0.054, "O": 0.064}, "rms_displacement_along_one_axis_at_0_K_Å": {"Ni": 0.037, "Mn": 0.033, "Ge": 0.033, "O": 0.05}, "rms_displacement_by_axis_at_298_K_Å": {"Ni": {"c": 0.061, "perpendicular to c": 0.058}, "Mn": {"c": 0.052, "perpendicular to c": 0.05}, "Ge": {"c": 0.055, "perpendicular to c": 0.053}, "O": {"c": 0.068, "perpendicular to c": 0.062}}}, "ground_state": {"method": "r²SCAN+U", "program": "dft", "energy_above_hull_meV_per_atom": 79, "magnetic_order": "ferrimagnetic", "kind_of_order_is_decided_in_this_method": false}, "notes_on_the_results": {"notes": ["The zone's boundary is listed only where a wave doubles the cell. The softest mode there has 42% of its kinetic energy on Ni, 33% on Ge and 19% on O, and moves the atoms mostly perpendicular to c. Ni moves furthest.", "The remaining notes are on the crystal's structure and ground state.", "The magnetic order is undecided, since the lowest states are too close to rank with confidence."]}, "run_times": {"this_property": ["r²SCAN+U single point, 93 runs (spin-polarised): from 14 s (10 atoms, 288 k-points) to 67 s (20 atoms, 144 k-points) on 16 vCPUs, summing to 52 min.", "PBEsol+U single point, 3 runs (10 atoms, spin-polarised): from 8 s (100 k-points) to 28 s (8×8×8 k-mesh) on 4 vCPUs (AMD EPYC), summing to 59 s.", "PBEsol+U relaxation (10 atoms, 6×6×6 k-mesh, spin-polarised, 6 steps): 10 s on 16 vCPUs (AMD EPYC).", "PBEsol+U single point with band energies (10 atoms, 432 k-points, bands at 246 k-points, spin-polarised): 17 s on 16 vCPUs (AMD EPYC).", "PBEsol+U single point with band energies, 2 runs (10 atoms, 432 k-points, spin-polarised): 24 s (bands at 30 k-points) and 29 s (bands at 40 k-points) on 4 vCPUs (AMD EPYC).", "PBEsol+U DFPT permittivity and Born charges with their ground state (10 atoms, 196 k-points, further k-points of its own for the field's response, spin-polarised): 27 s on 16 vCPUs (AMD EPYC).", "phonopy, phonon spectrum and thermal properties from given force constants (10 atoms): 7 s on 4 vCPUs (AMD EPYC).", "phonopy, phonon density of states from given force constants (10 atoms): 5 s on 4 vCPUs (AMD EPYC).", "phonopy, phonon dispersion from given force constants (10 atoms): 1 s on 4 vCPUs (AMD EPYC).", "Together these used 14 vCPU-hours."]}}